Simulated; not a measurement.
{"series": "Hf0.5Zr0.5O2 with 1 X on cation sites and 1 anion vacancy, in a cell of 32 formula units, as a (111) film at +3% strain", "what_changes": "the element X", "about": "These values are gathered from the members' own records, and the series may have further members that aren't given here. A pair of members is compared in the methods that have both. The methods disagree on it if two put it in opposite orders, each by more than any stated margin, and it's otherwise too close to tell if one is within that margin. Signs are counted likewise. A percentage is null where the mean size is within the margin. Agreement between methods doesn't show that they're right.", "quantities": [{"quantity": "the monoclinic (P2₁/c) phase's energy over that of the polar phase in the film's named orientation, in meV per formula unit"}, {"quantity": "the tetragonal (P4₂/nmc) phase's energy over that of the polar phase in the film's named orientation, in meV per formula unit"}, {"quantity": "the best-oriented polar phase's energy over that of the polar phase in the film's named orientation, in meV per formula unit"}, {"quantity": "the polar phase's gap, in eV", "methods_and_checks": ["DFT, from structures that the learned potential PET-MAD proposed. Each semilocal functional has its own relaxations, and any other method is a single point on those of r²SCAN+rVV10. A film is a bulk cell, strained from its own composition's stress-free polar phase. The gap counts a defect's level. The nearest checks against measurements follow. The HSE06 gap, against a film of Hf0.5Zr0.5O2: 6% too high on 1 value (mark 10%). This met our marks."], "agreement": {"margin": 0.03, "all methods": {"on_each_pair's_order": {"agree": 5, "disagree": 0, "too_close_to_tell": 1}}, "r²SCAN against r²SCAN+rVV10": {"on_each_pair's_order": {"agree": 5, "disagree": 0, "too_close_to_tell": 1}, "mean_difference": 0.045, "mean_absolute_difference_as_percent_of_the_mean_size": 1.1}, "PBEsol against r²SCAN+rVV10": {"on_each_pair's_order": {"agree": 5, "disagree": 0, "too_close_to_tell": 1}, "mean_difference": -0.453, "mean_absolute_difference_as_percent_of_the_mean_size": 11.0}, "LDA against r²SCAN+rVV10": {"on_each_pair's_order": {"agree": 5, "disagree": 0, "too_close_to_tell": 1}, "mean_difference": -0.45, "mean_absolute_difference_as_percent_of_the_mean_size": 10.9}, "HSE06 against r²SCAN+rVV10": {"on_each_pair's_order": {"agree": 5, "disagree": 0, "too_close_to_tell": 1}, "mean_difference": 1.12, "mean_absolute_difference_as_percent_of_the_mean_size": 27.3}}}, {"quantity": "the barrier to uniform reversal across the cation planes, in meV per formula unit"}, {"quantity": "the barrier on the lowest free path found, in meV per formula unit"}, {"quantity": "the polarisation that reverses across the cation planes, in μC/cm²", "methods_and_checks": ["DFT, from structures that the learned potential PET-MAD proposed. Each semilocal functional has its own relaxations, and any other method is a single point on those of r²SCAN+rVV10. A film is a bulk cell, strained from its own composition's stress-free polar phase. The nearest checks against measurements follow, for r²SCAN+rVV10. The polarisation by the tetragonal route, against spontaneous ones inferred from Y-doped HfO2 films: 12% off on 3 values (mark 20%). This met our marks. That polarisation, against √3 times the remanent one of (111) HfO2 films with Ce, Y or Zr: 2.1 times as large on 5 values (mark 20%); the changes are 46% off; 2 of 2 go the right way. This missed our marks. A remanent value counts only the part of a film that is polar and switches."], "agreement": {"margin": 0.3, "all methods": {"on_each_pair's_order": {"agree": 3, "disagree": 0, "too_close_to_tell": 3}}, "PBEsol against r²SCAN+rVV10": {"on_each_pair's_order": {"agree": 4, "disagree": 0, "too_close_to_tell": 2}, "mean_difference": -0.125, "mean_absolute_difference_as_percent_of_the_mean_size": 0.2}, "LDA against r²SCAN+rVV10": {"on_each_pair's_order": {"agree": 3, "disagree": 0, "too_close_to_tell": 3}, "mean_difference": -1.4, "mean_absolute_difference_as_percent_of_the_mean_size": 1.9}}}]}